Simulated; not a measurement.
{"formula": "LaCrSe3", "space_group": "Pnma", "property": "surface energy and band edges", "of": {"face": "(0 0 1)", "termination": "Se, with La at 0.56 Å beneath it as cut"}, "method": {"name": "r²SCAN on a slab, with HSE06 for the band edges that are marked so", "program": "dft", "known_error": "Magnets with a gap are untested, and on ten faces of other crystals ionisation energies were on average 0.8 eV too low in r²SCAN and 0.4 eV off in HSE06, and up to 1.7 and 1.1 too low."}, "notes": ["Those differ slightly, which adds to the error of any difference between the runs, and can by itself fail a check.", "The slab was started in the crystal's magnetic order, and no other was tried at the face.", "The moments are sizes, for each element's outermost atoms, however deep those lie. Each is within a sphere whose radius is about 0.4 of its atom's shortest bond, so a change in that bond at the face changes the value by that alone.", "The cut breaks 18.2 La–Se (3.12 to 3.18 Å) bonds per nm², for the two new faces together.", "The slab's atoms weren't shaken in DFT, so any distortion that orders the orbitals at the face may have been missed. In our tests with a U on six faces whose ions have a choice of orbitals, shaking lowered two surface energies, by 12 and 23%.", "The slab is bare and stoichiometric. A learned potential (PET-OMat) chose its cut and starting positions, from which r²SCAN relaxed it, with its middle held. A reconstruction may have been missed.", "The remaining notes are on the crystal's structure and ground state.", "r²SCAN can choose the wrong magnetic order, or give one to a crystal that really has none."], "caution": "The crystal's structure or ground state is in some doubt; see the notes after the results.", "structure": {"cell": {"a": 8.256, "b": 3.997, "c": 13.824}, "sites": [["La", "4c", 0.091, 0.25, 0.1717], ["Cr", "4c", 0.3394, 0.25, 0.9482], ["Se", "4c", 0.1931, 0.25, 0.788], ["Se", "4c", 0.3396, 0.25, 0.5054], ["Se", "4c", 0.487, 0.25, 0.1066]], "relaxed_in": "r²SCAN", "starting_structure": "a calculated one from the Materials Project", "slab": {"atoms": 80, "thickness_A": 27.6, "surface_cell": {"a": 4.0, "b": 16.51, "gamma": 90.0}}}, "values": {"surface_energy_J_per_m2": 0.7, "ionisation_energy_eV": 4.49, "electron_affinity_eV": 4.16, "ionisation_energy_hse06_eV": 4.67, "electron_affinity_hse06_eV": 4.07, "gap_at_face_eV": 0.34, "tensile_surface_stress_averaged_over_directions_N_per_m": 0.3, "outer_atoms_move_out_from_slab_middle_A": {"Se": 0.08}, "moment_within_spheres_of_topmost_atoms_μB": {"Cr": 2.99}, "their_moment_within_spheres_in_the_crystal_μB": {"Cr": 2.94}}, "ground_state": {"method": "r²SCAN", "program": "dft", "energy_above_hull_meV_per_atom": 0, "magnetic_order": "antiferromagnetic"}, "notes_on_the_results": {"notes": ["The remaining notes are on the crystal's structure and ground state.", "Without a U, the gap in r²SCAN of a compound with moments on an open d shell can be several times too narrow."]}, "run_times": {"this_property": ["The learned potential PET-OMat, first guess at the structure, which DFT may not use (40 atoms): 9 s on 4 vCPUs (AMD EPYC).", "The learned potential PET-OMat, screening and relaxations of candidate slabs, 4 runs: from 61 s (at most 96 atoms, 1 face) to 5.9 min (at most 96 atoms, 5 faces) on 16 vCPUs, summing to 12 min.", "r²SCAN relaxation in a fixed cell, 6 runs (spin-polarised, cell with vacuum): from 74 s (40 atoms, 12 k-points, 5 steps) to 9.4 min (80 atoms, 12 k-points, 7 steps) on 16 vCPUs (AMD EPYC), summing to 24 min.", "r²SCAN single point, 12 runs (spin-polarised): from 20 s (40 atoms, 5 k-points, cell with vacuum) to 9.1 min (120 atoms, 16 k-points, cell with vacuum) on 16 vCPUs (AMD EPYC), summing to 29 min.", "r²SCAN single point with band energies, 5 runs (spin-polarised): from 22 s (40 atoms, 12 k-points, bands at 1 k-point) to 12 min (120 atoms, 16 k-points, bands at 15 k-points, cell with vacuum) on 16 vCPUs (AMD EPYC), summing to 32 min.", "HSE06 single point with band energies (40 atoms, 5 k-points, bands at 2 k-points, spin-polarised): 62 s on 32 vCPUs (AMD EPYC).", "PBEsol+U single point, 6 runs (40 atoms, 4 k-points, spin-polarised): 23 to 95 s each on 4 vCPUs, summing to 3.8 min.", "PBEsol+U search for the lowest filling of the orbitals (40 atoms, 4 k-points, spin-polarised, light settings): 3.0 min on 4 vCPUs (Intel Xeon 6975P-C).", "HSE06 single point with band energies (40 atoms, 5 k-points, bands at 2 k-points, spin-polarised): 14 min on 32 vCPUs (AMD EPYC).", "HSE06 single point, 2 runs (40 atoms, 5 k-points, spin-polarised, cell with vacuum): 4.2 to 5.1 min each on 16 vCPUs (AMD EPYC).", "HSE06 single point (80 atoms, 5 k-points, spin-polarised, cell with vacuum): 13 min on 32 vCPUs (Intel Xeon).", "Together these used 44 vCPU-hours.", "These runs were for 3 cuts of its faces together."]}}